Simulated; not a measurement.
{"formula": "Ba2PdAg", "space_group": "Fm-3m", "property": "plasma frequency and Fermi velocity", "method": {"name": "r²SCAN", "program": "The DFT code and BoltzTraP2 26.3.1", "known_error": "In our tests on 28 metals, its plasma frequencies missed the measured ones by 13% in the median and were mostly too high, most of all in the magnets Fe and FeSn, at 1.7 and 2.6 times the measured."}, "notes": ["BoltzTraP2 interpolated the bands from 72 irreducible k-points. The sums over the Fermi surface are at 300 K, without spin–orbit coupling. The plasma frequency is Drude's, unscreened. All electrons are taken to have one mean free path λ, which isn't calculated. Correlations that make electrons heavier are left out."], "caution": "The crystal's structure or ground state is in some doubt; see the notes after the results.", "structure": {"cell": {"a": 7.921}, "sites": [["Ba", "8c", 0.25, 0.25, 0.25], ["Pd", "4a", 0, 0, 0], ["Ag", "4b", 0.5, 0.5, 0.5]], "relaxed_in": "r²SCAN", "starting_structure": "a calculated one from the Alexandria database"}, "values": {"plasma_frequency_eV": 4.34, "rms_fermi_velocity_1e5_m_per_s": 6.67, "resistivity_times_mean_free_path_1e-16_ohm_m2": 18.1}, "ground_state": {"method": "r²SCAN", "program": "dft", "energy_above_hull_meV_per_atom": 49, "magnetic_order": "none"}, "notes_on_the_results": {"notes": ["On their own k-mesh, these sums have 0.50 states per eV and atom at the Fermi level.", "The remaining notes are on the crystal's structure and ground state.", "Another structure of this formula, one from OQMD in space group P2_1/m, lies 47 meV per atom below the crystal."]}, "run_times": {"this_property": ["r²SCAN single point with band energies, 3 runs (4 atoms, 7×7×7 k-mesh): from 8 s (bands at 35 k-points) to 13 s (bands at 320 k-points) on 4 vCPUs (AMD EPYC), summing to 29 s.", "BoltzTraP2, band interpolation and Boltzmann transport, 2 runs (4 atoms, 2 bands): 6 s (35 irreducible k-points) and 6 s (72 irreducible k-points) on 4 vCPUs (AMD EPYC).", "Together these used 2.7 vCPU-minutes."]}}